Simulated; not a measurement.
{"formula": "Mg14AlSb", "space_group": "P-6m2", "property": "relaxed structure and formation energy", "method": {"name": "r²SCAN", "program": "dft", "known_error": "On alloys and other crystals with few anions or none in our tests, it missed measured formation enthalpies by 0.05 eV per atom and volumes by 1.5% on average. Its competing phases and elements may have used any of our builds. Put on one zero, their energies agreed within 0.13 meV per atom in nine of ten, but about one magnetic run in fifty ended in another state."}, "notes": ["A learned potential took the relaxation's first steps, and DFT finished it. No distortion of lower symmetry was looked for, except any that an order of spins or orbitals brings, so the crystal may be unstable against one.", "The values with spin–orbit coupling rest on a further run, with no atom moved. All the others leave it out.", "The hull is built from a list of measured and predicted phases of these elements, in the same method. Most of those were relaxed by a learned potential and then loosely by DFT, which in a few left the potential's cell as it was.", "The states at the Fermi level are averaged over about 0.1 eV.", "A label such as Mg1 counts that element's sites, in the structure's order.", "The formation energy is relative to hcp Mg, fcc Al and rhombohedral Sb.", "The relaxed crystal is itself among the listed phases, one from the Materials Project."], "caution": "Some of these results are doubtful; see the notes after them.", "structure": {"cell": {"a": 6.299, "c": 10.293}, "sites": [["Mg", "2g", 0, 0, 0.2499], ["Mg", "3j", 0.8339, 0.1661, 0], ["Mg", "3k", 0.8337, 0.1663, 0.5], ["Mg", "6n", 0.4999, 0.5001, 0.2451], ["Al", "1c", "1/3", "2/3", 0], ["Sb", "1d", "1/3", "2/3", 0.5]], "relaxed_in": "r²SCAN", "before_relaxation": {"source": "a calculated one from the Materials Project", "space_group": "P-6m2", "cell": {"a": 6.361, "c": 10.292}, "sites": [["Mg", "2g", 0, 0, 0.2503], ["Mg", "3j", 0.8332, 0.1668, 0], ["Mg", "3k", 0.8337, 0.1663, 0.5], ["Mg", "6n", 0.5006, 0.4994, 0.2473], ["Al", "1c", "1/3", "2/3", 0], ["Sb", "1d", "1/3", "2/3", 0.5]]}}, "values": {"formation_energy_eV_per_atom": -0.024, "energy_above_hull_meV_per_atom": 59, "cohesive_energy_eV_per_atom": 1.9, "band_gap_eV": 0.0, "states_at_fermi_level_per_eV_per_atom": 0.34, "unenhanced_sommerfeld_coefficient_mJ_per_K2_per_mol_of_atoms": 0.81, "density_g_per_cm3": 2.3, "volume_Å3_per_atom": 22.1, "magnetic_order": "none", "formation_energy_with_spin_orbit_eV_per_atom": -0.024, "band_gap_with_spin_orbit_eV": 0.0, "states_at_fermi_level_with_spin_orbit_per_eV_per_atom": 0.34, "dimensions_of_bonding": 3, "is_polar": false, "nearest_neighbours_Å": {"Mg–Al": 3.11, "Mg–Mg": 3.11, "Mg–Sb": 3.15}, "neighbours": {"Mg1": "12 Mg at 3.15 Å [anticuboctahedron]", "Mg2": "10 Mg at 3.11 to 3.16 Å and 2 Al at 3.15 Å [anticuboctahedron]", "Mg3": "10 Mg at 3.14 to 3.19 Å and 2 Sb at 3.15 Å [anticuboctahedron]", "Mg4": "1 Al at 3.11 Å, 10 Mg (2 at 3.11, 6 at 3.15 and 2 at 3.19 Å) and 1 Sb at 3.19 Å [anticuboctahedron]", "Al": "12 Mg (6 at 3.11 and 6 at 3.15 Å) [anticuboctahedron]", "Sb": "12 Mg (6 at 3.15 and 6 at 3.19 Å) [anticuboctahedron]"}, "lowest_mixture_of_other_formulas": [{"formula": "Mg", "share_of_atoms": 0.688}, {"formula": "Mg3Al2", "space_group": "P4_132", "share_of_atoms": 0.156, "formation_energy_eV_per_atom": -0.018, "structure_is_from": "OQMD"}, {"formula": "Mg3Sb2", "space_group": "Ia-3", "share_of_atoms": 0.156, "formation_energy_eV_per_atom": -0.517, "structure_is_from": "the Materials Project"}], "energy_above_that_mixture_meV_per_atom": 59}, "notes_on_the_results": {"notes": ["The Mg₃Sb₂ in the mixture lies 21 meV per atom below its usual form, which is in space group P-3m1 (COD 1539534).", "Learned potentials relaxed some other structures of this formula and put them higher, and DFT didn't calculate them, so one may still be lower. The nearest is in space group Amm2, and is estimated to lie about 10 meV per atom higher.", "No moments survive from a start with parallel spins."]}, "run_times": {"relaxation_and_ground_state": ["The learned potential PET-MAD, first guess at the structure, which DFT may not use (16 atoms): 11 s on 4 vCPUs (AMD EPYC).", "r²SCAN single point, 3 runs (16 atoms): from 20 s (144 k-points, light settings) to 44 s (144 k-points, spin-polarised, light settings) on 4 vCPUs (Intel Xeon), summing to 1.8 min.", "r²SCAN relaxation, 2 runs (16 atoms): 22 s (144 k-points, 7 steps) and 31 s (847 k-points, 4 steps) on 16 vCPUs (Intel Xeon).", "r²SCAN single point with band energies (16 atoms, 196 k-points, bands at 88 k-points): 24 s on 16 vCPUs (Intel Xeon).", "r²SCAN single point with density of states (16 atoms, 75 k-points, 600-point k-mesh for the density of states): 22 s on 16 vCPUs (Intel Xeon).", "r²SCAN+SOC single point with density of states (16 atoms, 75 k-points, 600-point k-mesh for the density of states): 60 s on 16 vCPUs (Intel Xeon).", "Together these used 50 vCPU-minutes."]}}